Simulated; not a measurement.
{"formula": "La2MoO6", "space_group": "I4_1/acd", "property": "point defect", "of": {"defect": "C on O's site", "site": ["O", "32g", 0.1667, 0.0816, 0.8398]}, "method": {"name": "r²SCAN supercell at one k-point, searched from several starting structures in PBEsol, corrected for its size, and set against HSE06's band edges", "program": "VASP 6.6.1, with our DFT code for the band edges and the permittivity, and pydefect 0.10.1 for the correction", "known_error": "Twenty-four acceptors' levels were 0.26 eV from measured ones on average, and mostly too deep; formation energies were 0.5 eV off for Schottky and Frenkel pairs, nearly all in halides, and a like calculation of neutral oxygen vacancies was 0.8 eV off."}, "notes": ["Its structure at a charge of +2 isn't described here, and may differ by bonds that are broken or made. No charge more positive than +4 was calculated, though it may reach one, so a level may be missing, and the formation energy too high. Only the nearest neighbours are listed, so longer bonds may be left out. In such a compound of Mo, HSE06's gap may be too wide as well as too narrow, and the levels' depths err with it. The edges' error also passes into the formation energies of charged states, and of those with a shallow or localised carrier.", "The remaining notes are on the crystal's structure and ground state.", "In a wide-gap oxide of Ti, V, Nb, Ta, Mo or W, the gap in r²SCAN is typically 0 to 15% below the measured edge of absorption, by our tests."], "caution": "Some of these results are doubtful; see the notes after them.", "structure": {"origin_choice": 2, "cell": {"a": 5.8, "c": 32.116}, "sites": [["La", "16d", 0, 0.25, 0.0385], ["Mo", "8a", 0, 0.25, 0.375], ["O", "16e", 0.2439, 0, 0.25], ["O", "32g", 0.1667, 0.0816, 0.8398]], "relaxed_in": "r²SCAN", "starting_structure": "a calculated one from the Materials Project"}, "values": {"host_band_gap_eV": 4.0, "stable_charges": null, "transition_levels": [{"charges": "+4/+3", "above_valence_band_eV": 1.04, "below_conduction_band_eV": 2.96}, {"charges": "+3/+2", "above_valence_band_eV": null, "below_conduction_band_eV": null}, {"charges": "+2/+1", "above_valence_band_eV": null, "below_conduction_band_eV": null}, {"charges": "+1/0", "above_valence_band_eV": 1.98, "below_conduction_band_eV": 2.02}], "formation_energy_with_fermi_level_at_valence_band_top_eV": {"+4": -2.27, "+3": -1.22, "+2": null, "+1": 1.39, "0": 3.37}, "formation_energy_with_fermi_level_in_mid_gap_eV": null, "growth_for_these_energies": {"favours_the_defect": "most", "chemical_potentials_from_elements_at_0_K_eV": {"C": 0.0, "O": -2.94}, "in_equilibrium_with": ["elemental C", "solid La₄Mo₂O₁₁ from the Materials Project"]}, "unpaired_electrons": {"+4": 0, "+3": 1, "+2": 0, "+1": 1, "0": 0}, "capture_of_a_carrier": {"charge_before": 1, "captures": "electron", "zero_phonon_line_eV": 2.02, "relaxation_energy_eV": 0.82, "mean_phonon_energy_meV": 82, "huang_rhys_factor": 10.0, "classical_barrier_to_nonradiative_capture_eV": 0.43, "emission_peak_if_radiative_eV": 1.2, "emission_width_at_300_K_eV": 0.64}}, "ground_state": {"method": "r²SCAN", "program": "our DFT code", "energy_above_hull_meV_per_atom": 0, "magnetic_order": "none"}, "notes_on_the_results": {"notes": ["Charges from +4 to −2 were calculated, in a supercell of 144 atoms whose images lie 11.6 Å apart. There, at one mean-value k-point, away from Γ, VASP relaxed 23 defect structures with PBEsol, and then, with r²SCAN, the best at each charge that the defect held. A relaxation stops, often at its first step in the second functional, once it is predicted to gain under 4 meV more in the first or 8 meV in the second, and that gain is counted. One that runs out of steps may have up to 50 meV left. The size correction (after Kumagai and Oba) uses a static permittivity of 13.6 to 15.5 by axis. Of two sites it is on the one that is lowest at a charge of −2, by 3.05 eV in PBEsol. Its other charges were started only there, and on another site its levels may differ.", "Aligned by the mean electrostatic potential, HSE06's valence-band top lies 0.62 eV below r²SCAN's, and its conduction-band bottom 0.33 eV above r²SCAN's, whose gap is 3.05 eV with the supercell's settings. Unless it is said below, a deep level stays put while those edges move, so its depth changes by that edge's shift.", "At a charge of −2, it has 2 Mo at 1.84 to 2.19 Å, where O had 1 Mo at 1.78 Å, and lies 0.5 Å off the site. At a charge of 0, it has 1 O at 1.44 Å and 1 Mo at 1.95 Å, where O had 1 Mo at 1.78 Å, and lies 1.1 Å off the site. At a charge of +1, with one unpaired electron and 68% of the atoms' spin on one C, one Mo and one O, it has 1 O at 1.35 Å, where O had 1 Mo at 1.78 Å (of which 1 Mo is now 2.05 Å away), and lies 1.2 Å off the site. At a charge of +3, with one unpaired electron and 70% of the atoms' spin on one C, one Mo and one O, it has 1 O at 1.19 Å, where O had 1 Mo at 1.78 Å (of which 1 Mo is now 2.13 Å away), and lies 1.1 Å off the site, and 2 Mo atoms have moved 0.7 to 0.8 Å away from the defect's site. At a charge of +4, it has 1 O at 1.14 Å, where O had 1 Mo at 1.78 Å (of which 1 Mo is now 2.30 Å away), and lies 1.2 Å off the site, and 2 Mo atoms have moved 0.9 to 1.0 Å away from the defect's site.", "At a charge of +1 the defect can capture an electron from the conduction-band bottom, which frees 2.02 eV. The atoms then move, by 2.6 amu^½ Å in mass-weighted distance, and give 0.82 eV to phonons, so the emission peaks at 1.20 eV. Of that relaxation, 0.25 eV is the correction for the cell's size, mostly for the ions' polarisation beyond it. The motion and its forces are only those within the cell. By the forces that set off that motion, the phonons' mean energy is 82 meV, and so the Huang–Rhys factor is 10.0. That makes the band 0.61 eV wide at half its height in the cold, and 0.64 eV at 300 K. The two states' parabolas cross 0.43 eV up, which is the classical barrier to capture without light. Any error in HSE06's gap passes into these energies. Stiff modes rule the phonons' mean energy, so the Huang–Rhys factor is a lower bound. The electron is taken from its band's edge, though by this method it first traps itself in this crystal, by 0.80 eV, which would lower the zero-phonon line by as much. In our tests in GaN, this method's emission peaks were 0.15 to 0.9 eV too low.", "Not every starting structure settled in the search for a distortion that traps a hole at a charge of −2, so a lower state at a charge of −1 may have been missed.", "These further numbers aren't settled. At a charge of −1 the search for a trapped hole found one that is bound by 2.76 eV, but its level reached the gap's other edge, where this method can't follow it. The distortion that traps the hole costs 0.80 eV, so that its light would peak at 0.44 eV.", "At a charge of −2, but for the move of the conduction-band bottom to HSE06's, electrons are bound hardly more deeply than in the perfect crystal, if at all, and may lie on the host. So that charge isn't counted. The closed shell at a charge of +2 came out unstable beside a stable open one, from whose structure it wasn't started. So a lower form or spin of it may have been missed, and its energy and levels aren't settled. That charge may be the lowest in mid-gap, so the energy there isn't settled. Whether a charge more negative than 0 is stable isn't known, since that turns on an energy that this method can't give.", "These numbers aren't settled, and are only for information. The charges that came out stable are +4, +3, +1, 0 and −2. With the Fermi level at the valence-band top, the formation energy came out at 0.21 eV at a charge of +2, 6.69 eV at −1 and 9.75 eV at −2. Counted from the valence-band top, the runs put the level (+3/+1) at 1.30 eV and the level (0/−2) at 3.19 eV. In mid-gap the formation energy came out at 3.37 eV.", "O₂ is taken as no richer than at 1000 K and 1 bar, and all else is at 0 K. With the Fermi level less than 0.57 eV above the valence-band top its energy is below zero, so it would form until it had pushed the Fermi level back."]}, "run_times": {"this_property": ["Our DFT code, r²SCAN single point (36 atoms, 25 k-points): 23 s on 4 vCPUs (AMD EPYC).", "Our DFT code, HSE06 single point with band energies (36 atoms, 25 k-points, bands at 3 k-points): 5.9 min on 16 vCPUs (AMD EPYC).", "Our DFT code, r²SCAN single point with band energies (36 atoms, 49 k-points, bands at 4 k-points): 15 s on 16 vCPUs (AMD EPYC).", "Our DFT code, r²SCAN DFPT Γ-point phonons, permittivity and Born charges with their ground state (36 atoms, 25 k-points, further k-points of its own for the field's response): 2.3 min on 16 vCPUs (AMD EPYC).", "pydefect, finite-size charge corrections, 34 runs: 2 to 8 s each on 4 vCPUs, summing to 2.0 min.", "Its runs, timed or not, include those on the perfect crystal, and any on an element, but not those behind its hull of competing phases."]}}